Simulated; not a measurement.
{"series": "Scattering at the faces of NiAl (CsCl type), with a thin quenched layer of SiC", "what_changes": "the face", "about": "These values are gathered from the members' own records, and the series may have further members that aren't given here. A pair of members is compared in the methods that have both. The methods disagree on it if two put it in opposite orders, each by more than any stated margin, and it's otherwise too close to tell if one is within that margin. Signs are counted likewise. A percentage is null where the mean size is within the margin. Agreement between methods doesn't show that they're right.", "quantities": [{"quantity": "drift_lost", "methods_and_checks": ["Plane-wave PAW DFT in the DFT code gave the probabilities with which the face reflects each Bloch state at the Fermi level of a half-infinite crystal into each other one. Boltzmann's equation then gave what that costs a current along the face, with the crystal's own band velocities and one mean free path for all states. Nothing is fitted. Structures were relaxed in r²SCAN (with rVV10 under a sheet), in cells about 1 nm wide, but for steps and ordered layers. A learned potential first relaxed any defects and roughness, and annealed or melted any cover that was laid at random, which may have ordered. All methods share those structures. Faces and their endings were chosen by their geometry, and not by their energies. drift_lost is 0 for a face that keeps every electron's velocity along it, and 1 for a diffuse one, and it passes 1 where electrons are turned back. One minus it is the specularity that gives a thick film the same resistivity under Fuchs' boundary condition on this crystal's own Fermi surface. That isn't the one that the free-electron formula would fit, nor the share that keeps its wavevector. The added resistivity times the thickness is for one such face on a film that is much thicker than the mean free path, and doesn't depend on that path. Both are means over the current's directions in the face, unless one is named. A point defect's cross-section is the rise in drift_lost over the flat bare face's, times the area for each defect. The atoms are frozen. Left out are roughness on scales beyond the cell, any conduction by surface states or by a covering layer itself, collisions while an electron lingers at the face, and a thin film's own quantised bands. This method missed its lab check. The main method differed from 14 measured rises in resistivity of thin single-crystal films, of 6 elemental metals, by a factor of 1.8 on average (all too low), with a guessed roughness or cover and the other face diffuse. In the one magnet it was over fourfold too low. It differed from 12 measured effects of covering or roughening a face by a factor of 2.0 on average, and on differences between one metal's covers did hardly better than predicting none. Nearly all of those measurements are from one laboratory. No compound has a firm check. Earlier calculations of scattering at faces missed too. For adsorbates in eight small cells, a cutoff of 570 eV, a thicker slab and a denser self-consistent mesh each moved drift_lost by at most 1.5%, four times the summed k-points by at most 3% (but one bare face's by 7%), and a deeper and finer relaxation by at most 6%. Cells 1.5 times as wide moved it by at most 3% for four rough faces and by +13% for an oxidised one, and raised four lone adsorbates' cross-sections by 0 to 23%. A smearing of 0.2 eV can itself change a face's reflections. Quantum wave packets, in tight-binding models fitted to DFT, were run on wide unrelaxed films 4 to 10 nm thick, with a lifetime of 15 fs. Their rise over the bulk's resistivity was the following multiple of this model's for the same finite film: 1.07 to 1.4 for rough Cu(111) and Cu(100), 1.4 to 1.6 for rough Rh(111), 1.6 to 2.4 for rough Mo(100), 0.8 to 0.9 for flat Cu(111), 1.2 to 1.3 for flat Rh(111), and 1.6 to 1.9 for flat Mo(100). On flat Cu(100) they gave a rise of 2 to 4%, where this model gives under 0.5%."], "members": [{"member": "NiAl(100), ending in Al", "note": "Its two samples' drift_lost differs by 0.07.", "r²SCAN": 0.717, "PBEsol": 0.716, "LAK": 0.711}, {"member": "NiAl(110)", "r²SCAN": 0.973, "PBEsol": 0.972, "LAK": 0.959}], "agreement": {"margin": 0.02, "all methods": {"on_each_member's_sign": {"agree": 2, "disagree": 0}, "on_each_pair's_order": {"agree": 1, "disagree": 0}}, "PBEsol against r²SCAN": {"on_each_member's_sign": {"agree": 2, "disagree": 0}, "on_each_pair's_order": {"agree": 1, "disagree": 0}, "mean_difference": -0.001, "mean_absolute_difference_as_percent_of_the_mean_size": 0.1, "mean_absolute_difference_in_changes_between_members_as_percent_of_their_mean_size": 0.0}, "LAK against r²SCAN": {"on_each_member's_sign": {"agree": 2, "disagree": 0}, "on_each_pair's_order": {"agree": 1, "disagree": 0}, "mean_difference": -0.01, "mean_absolute_difference_as_percent_of_the_mean_size": 1.2, "mean_absolute_difference_in_changes_between_members_as_percent_of_their_mean_size": 3.1}}}, {"quantity": "one face's added resistivity times the film's thickness, in µΩ cm nm", "methods_and_checks": ["Plane-wave PAW DFT in the DFT code gave the probabilities with which the face reflects each Bloch state at the Fermi level of a half-infinite crystal into each other one. Boltzmann's equation then gave what that costs a current along the face, with the crystal's own band velocities and one mean free path for all states. Nothing is fitted. Structures were relaxed in r²SCAN (with rVV10 under a sheet), in cells about 1 nm wide, but for steps and ordered layers. A learned potential first relaxed any defects and roughness, and annealed or melted any cover that was laid at random, which may have ordered. All methods share those structures. Faces and their endings were chosen by their geometry, and not by their energies. drift_lost is 0 for a face that keeps every electron's velocity along it, and 1 for a diffuse one, and it passes 1 where electrons are turned back. One minus it is the specularity that gives a thick film the same resistivity under Fuchs' boundary condition on this crystal's own Fermi surface. That isn't the one that the free-electron formula would fit, nor the share that keeps its wavevector. The added resistivity times the thickness is for one such face on a film that is much thicker than the mean free path, and doesn't depend on that path. Both are means over the current's directions in the face, unless one is named. A point defect's cross-section is the rise in drift_lost over the flat bare face's, times the area for each defect. The atoms are frozen. Left out are roughness on scales beyond the cell, any conduction by surface states or by a covering layer itself, collisions while an electron lingers at the face, and a thin film's own quantised bands. This method missed its lab check. The main method differed from 14 measured rises in resistivity of thin single-crystal films, of 6 elemental metals, by a factor of 1.8 on average (all too low), with a guessed roughness or cover and the other face diffuse. In the one magnet it was over fourfold too low. It differed from 12 measured effects of covering or roughening a face by a factor of 2.0 on average, and on differences between one metal's covers did hardly better than predicting none. Nearly all of those measurements are from one laboratory. No compound has a firm check. Earlier calculations of scattering at faces missed too. For adsorbates in eight small cells, a cutoff of 570 eV, a thicker slab and a denser self-consistent mesh each moved drift_lost by at most 1.5%, four times the summed k-points by at most 3% (but one bare face's by 7%), and a deeper and finer relaxation by at most 6%. Cells 1.5 times as wide moved it by at most 3% for four rough faces and by +13% for an oxidised one, and raised four lone adsorbates' cross-sections by 0 to 23%. A smearing of 0.2 eV can itself change a face's reflections. Quantum wave packets, in tight-binding models fitted to DFT, were run on wide unrelaxed films 4 to 10 nm thick, with a lifetime of 15 fs. Their rise over the bulk's resistivity was the following multiple of this model's for the same finite film: 1.07 to 1.4 for rough Cu(111) and Cu(100), 1.4 to 1.6 for rough Rh(111), 1.6 to 2.4 for rough Mo(100), 0.8 to 0.9 for flat Cu(111), 1.2 to 1.3 for flat Rh(111), and 1.6 to 1.9 for flat Mo(100). On flat Cu(100) they gave a rise of 2 to 4%, where this model gives under 0.5%."], "members": [{"member": "NiAl(100), ending in Al", "note": "Its two samples' drift_lost differs by 0.07.", "r²SCAN": 8.15, "PBEsol": 8.21, "LAK": 8.02}, {"member": "NiAl(110)", "r²SCAN": 13.48, "PBEsol": 13.39, "LAK": 13.34}], "agreement": {"margin": 0.3, "all methods": {"on_each_member's_sign": {"agree": 2, "disagree": 0}, "on_each_pair's_order": {"agree": 1, "disagree": 0}}, "PBEsol against r²SCAN": {"on_each_member's_sign": {"agree": 2, "disagree": 0}, "on_each_pair's_order": {"agree": 1, "disagree": 0}, "mean_difference": -0.015, "mean_absolute_difference_as_percent_of_the_mean_size": 0.7, "mean_absolute_difference_in_changes_between_members_as_percent_of_their_mean_size": 2.8}, "LAK against r²SCAN": {"on_each_member's_sign": {"agree": 2, "disagree": 0}, "on_each_pair's_order": {"agree": 1, "disagree": 0}, "mean_difference": -0.135, "mean_absolute_difference_as_percent_of_the_mean_size": 1.2, "mean_absolute_difference_in_changes_between_members_as_percent_of_their_mean_size": 0.2}}}]}